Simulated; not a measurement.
{"property": "binding energies and charge levels of a defect pair", "host": "Hf₀.₅Zr₀.₅O₂ in hafnia's polar orthorhombic form, with Hf and Zr in alternate (001) planes", "formula": "HfZrO4", "space_group": "Pc", "defect": "Sr on a site of Hf next to Y on a site of Zr", "symbol": "Sr_Hf–Y_Zr", "method": "The defects' values and the gaps are calculated by DFT, and not measured. The main ones are the hybrid HSE06's, with PBE0's and r²SCAN's beside them where those were obtained. The program is the DFT code, a plane-wave PAW code, at 420 eV, with one mean-value k-point in each supercell. In every functional the cell is held at r²SCAN's lattice, and the host's sites and the distances between them are r²SCAN's. At each charge r²SCAN relaxed many starts in the small cell (sites, bonds made or broken, spins and random moves), and the best of those in the main cell. HSE06 then relaxed the best few at the charges that might be stable, with further starts where a carrier might settle on one atom. PBE0, whose gap is wider, relaxed HSE06's lowest states again. Charged cells have Kumagai and Oba's correction (Phys. Rev. B 89, 195205), by our own code, with the static permittivity. Band edges are the perfect crystal's in the same functional, a hybrid's from a coarse mesh plus r²SCAN's change to a fine one, and they aren't shifted to the measured gap. As a check of the size, r²SCAN's lowest structures were relaxed again in the large cell. There is no spin–orbit coupling, dispersion term or vibrational energy. Each run's spin is collinear and fixed. Open shells with no net spin were tried only on dangling bonds in a covalent crystal, or where some moments had turned over by themselves. Holes on separate anions were mostly tried only with parallel spins, so their net spin is undecided.", "known_error": "Against 60 measured levels of pairs, most of them in Si and none a deep one in an oxide, this method's HSE06 missed by 0.09 eV on average and by at most 0.42, so close levels or spins may be in the wrong order, and 14 of the 60 came out metastable or at or beyond a band's edge. Against 18 measured binding energies HSE06 missed by 0.21 eV on average and by at most 0.74, nearly always binding too strongly. Other functionals' values weren't checked against measurements. Levels in wide-gap oxides and nitrides are probably less sure, since they move with the share of exact exchange. The large cell moved about 95% of r²SCAN's levels and bindings by 0.09 eV or less, though it tends to move a layered host's further. Searching 61 defects again, with three times the random moves, found a lower state in HSE06 for 5 of them, by 0.2 to 0.5 eV, and at 7 of 183 stable charges.", "definitions": "The two parts are nearest neighbours of their kinds of site, and an interstitial lies beside its partner or on an atom beside it. A binding energy is the separate parts' energy less the pair's, so it's positive where they attract. At a fixed charge the parts share it in the cheapest way that their counted states allow, which may leave a hole (h⁺) or an electron (e⁻) to the crystal. At a given Fermi level each has its own stable charge, and electrons come and go at that level. A neutral defect is the lowest of its neutral state and its charged ones with their carriers given to the crystal, at the band's edge or self-trapped. Each charge has the lowest sites, shape and spin that were found for it, so a level may join states on unlike sites. Levels are thermodynamic. Stable charges, structures and unlabelled values are HSE06's. A level at or just beyond an edge is of a localised state, and may lie inside the real gap, above all where HSE06's is too narrow. Another functional's values are for the same charges, from its own valence band, and may lie outside its own gap. They're left out where no such state was obtained in it, or its lowest isn't counted. A state isn't counted if a carrier has over 30% of its weight spread on the far half of the atoms, so shallow, hydrogen-like levels are missing, and such a donor or acceptor shows as charged across the gap. Nor is one in which the host breaks down at an extreme charge, by joining its anions with more holes than the parts bring or by further atoms leaving their sites, though most that have a milder charge's shape do count, as do most pairs with v_O at +2. Such states weren't searched in full. A state's energy is its cell's less the perfect cell's, with its electrons exchanged at the valence band's top and no reservoir for its atoms. Its nearest atoms are in Å from its middle. An atom's moment is the spin in its share of the cell, which can be a neighbour's dangling bond's. A small v is a vacancy.", "notes_with_values_in_HSE06_unless_they_name_another_method": ["At charges of +5 and above the search is much less sure in this polar host. In HSE06, like defects in polar HfO₂ and Hf₀.₅Zr₀.₅O₂ differed there by up to 2 eV.", "Some of these results are doubtful; see the notes after them."], "band_gap_eV": {"HSE06": 5.58, "PBE0": 6.35, "r2SCAN": 4.47}, "binding_energies": {"at_fixed_charge": [{"reaction": "Sr_Hf(+2) + Y_Zr(-1) → Sr_Hf–Y_Zr(+1)", "doubt": "Undecided, since in HSE06 it would move by -0.6 eV with the rearranged states that aren't counted.", "binding_eV": {"HSE06": 0.31, "PBE0": 0.31, "r2SCAN": 0.28, "r2SCAN_in_the_large_cell": 0.31}}, {"reaction": "Sr_Hf(+1) + Y_Zr(-1) → Sr_Hf–Y_Zr(0)", "binding_eV": {"HSE06": 0.23, "PBE0": 0.23, "r2SCAN": 0.22, "r2SCAN_in_the_large_cell": 0.25}}, {"reaction": "Sr_Hf(0) + Y_Zr(-1) → Sr_Hf–Y_Zr(-1)", "binding_eV": {"HSE06": 0.1, "PBE0": 0.1, "r2SCAN": 0.09, "r2SCAN_in_the_large_cell": 0.12}}, {"reaction": "Sr_Hf(-2) + Y_Zr(-1) → Sr_Hf–Y_Zr(-3)", "binding_eV": {"HSE06": -0.25, "PBE0": -0.25, "r2SCAN": -0.26, "r2SCAN_in_the_large_cell": -0.26}}], "by_fermi_level_in_HSE06": [{"fermi_level": "the host's own trapped hole's", "reaction": "Sr_Hf(+2) + Y_Zr(+1) + 2 e⁻ → Sr_Hf–Y_Zr(+1)", "doubt": "Undecided, since in HSE06 it would move by -1.3 eV with the rearranged states that aren't counted.", "binding_eV": {"HSE06": -0.01}}, {"fermi_level": "mid-gap", "reaction": "Sr_Hf(-2) + Y_Zr(-1) → Sr_Hf–Y_Zr(-3)", "binding_eV": {"HSE06": -0.25}}, {"fermi_level": "the conduction band's bottom", "reaction": "Sr_Hf(-2) + Y_Zr(-1) → Sr_Hf–Y_Zr(-3)", "binding_eV": {"HSE06": -0.25}}], "between_neutral_defects_in_HSE06": {"binding_eV": {"HSE06": 0.34}, "with_their_carriers_in_the_crystal": []}}, "stable_charges_in_HSE06": [1, 0, -1, -3], "charge_transition_levels": [{"transition": "(+1/0)", "above_valence_band_eV": {"HSE06": 0.67, "PBE0": 1.05, "r2SCAN": 0.06, "r2SCAN_in_the_large_cell": 0.06}, "below_conduction_band_in_HSE06_eV": 4.91}, {"transition": "(0/-1)", "above_valence_band_eV": {"HSE06": 0.82, "PBE0": 1.2, "r2SCAN": 0.18, "r2SCAN_in_the_large_cell": 0.18}, "below_conduction_band_in_HSE06_eV": 4.76}, {"transition": "(-1/-3)", "above_valence_band_eV": {"HSE06": 1.36, "PBE0": 1.75, "r2SCAN": 0.53, "r2SCAN_in_the_large_cell": 0.56}, "below_conduction_band_in_HSE06_eV": 4.22}], "levels_of_metastable_charges_between": [{"transition": "(-1/-2)", "above_valence_band_eV": {"HSE06": 1.6, "r2SCAN": 0.57}, "below_conduction_band_in_HSE06_eV": 3.98}, {"transition": "(-2/-3)", "above_valence_band_eV": {"HSE06": 1.13, "r2SCAN": 0.5}, "below_conduction_band_in_HSE06_eV": 4.45}], "parts_alone": {"Sr_Hf": {"stable_charges_in_HSE06": [2, 1, 0, -2], "charge_transition_levels": [{"transition": "(+2/+1)", "above_valence_band_eV": {"HSE06": 0.59, "PBE0": 0.97, "r2SCAN": 0.0, "r2SCAN_in_the_large_cell": 0.0}, "below_conduction_band_in_HSE06_eV": 4.99}, {"transition": "(+1/0)", "above_valence_band_eV": {"HSE06": 0.7, "PBE0": 1.08, "r2SCAN": 0.04, "r2SCAN_in_the_large_cell": 0.05}, "below_conduction_band_in_HSE06_eV": 4.89}, {"transition": "(0/-2)", "above_valence_band_eV": {"HSE06": 1.19, "PBE0": 1.57, "r2SCAN": 0.36, "r2SCAN_in_the_large_cell": 0.37}, "below_conduction_band_in_HSE06_eV": 4.4}], "levels_of_metastable_charges_between": [{"transition": "(0/-1)", "above_valence_band_eV": {"HSE06": 1.37, "PBE0": 1.74, "r2SCAN": 0.36, "r2SCAN_in_the_large_cell": 0.36}, "below_conduction_band_in_HSE06_eV": 4.22}, {"transition": "(-1/-2)", "above_valence_band_eV": {"HSE06": 1.01, "PBE0": 1.39, "r2SCAN": 0.37, "r2SCAN_in_the_large_cell": 0.39}, "below_conduction_band_in_HSE06_eV": 4.57}]}, "Y_Zr": {"stable_charges_in_HSE06": [1, 0, -1], "charge_transition_levels": [{"transition": "(+1/0)", "above_valence_band_eV": {"HSE06": 0.42, "PBE0": 0.8, "r2SCAN": -0.14, "r2SCAN_in_the_large_cell": -0.11}, "below_conduction_band_in_HSE06_eV": 5.16}, {"transition": "(0/-1)", "above_valence_band_eV": {"HSE06": 0.58, "PBE0": 0.96, "r2SCAN": 0.02, "r2SCAN_in_the_large_cell": 0.03}, "below_conduction_band_in_HSE06_eV": 5.0}]}}, "states": [{"method": "HSE06", "charge": 1, "stable_for_fermi_levels_eV": [0.0, 0.67], "net_spin_μB": 2, "structure": "One Y lies on a 7-fold site of Zr, with 7 O at 2.12 to 2.36 Å. One Sr lies on a 7-fold site of Hf, with 8 O at 2.35 to 2.89 Å. Those two atoms are 3.65 Å apart. Of the host's other atoms, these have drawn together: O–O from 2.54 to 1.45 Å and Hf–O from 3.28 to 2.28 Å. Its largest moments, in μB, are 0.67 on O, 0.52 on O, 0.45 on O and 0.28 on O.", "energy_eV": {"HSE06": 12519.259}, "of_which_Kumagai_Oba_correction_eV": -0.044, "nearest_atoms": ["Y -0.06 1.26 -1.33", "Sr 0.06 -1.26 1.33", "O 0.73 -0.66 -1.80", "O -1.30 2.70 -2.44", "O 1.52 2.32 -2.48", "O -1.11 1.12 0.64", "O 1.29 2.26 0.20", "O -1.95 0.15 -1.94", "O -1.32 -2.55 2.73", "O -1.29 2.51 0.25", "O -1.53 -2.57 0.03", "O 0.95 -0.23 3.35", "O 1.36 -2.92 0.06", "O 2.24 -0.34 0.55", "O 1.43 -2.83 2.74", "O -1.71 0.09 3.17", "O 3.19 0.23 3.23", "O 4.44 0.18 0.70"], "next_state_found": {"method": "HSE06", "higher_by_eV": {"HSE06": 0.32}, "net_spin_μB": 2, "structure": "One Sr lies on a 7-fold site of Hf, with 8 O at 2.34 to 2.92 Å. One Y lies on a 7-fold site of Zr, with 8 O at 2.15 to 2.61 Å. Those two atoms are 3.86 Å apart. Of the host's other atoms, these have drawn together: O–O from 2.83 to 1.44 Å and O–Hf from 3.45 to 2.75 Å. Of the host's other atoms, these have drawn apart: Hf–O from 2.13 to 2.90 Å. Its largest moments, in μB, are 0.69 on O, 0.52 on O, 0.44 on O and 0.25 on O."}}, {"method": "HSE06", "charge": 0, "stable_for_fermi_levels_eV": [0.67, 0.82], "net_spin_μB": 1, "structure": "One O lies between the sites, with 1 O at 1.45 Å, 1 Hf at 2.08 Å, 1 Y at 2.23 Å and 1 Sr at 2.75 Å. One Y lies on a 7-fold site of Zr, with 8 O at 2.11 to 2.96 Å. One Sr lies on a 7-fold site of Hf, with 8 O at 2.33 to 2.82 Å. A 3-fold site of O is empty, 1.02 Å from the O, 2.33 Å from the Y and 1.77 Å from the Sr. Of the host's other atoms, these have drawn together: Hf–O from 3.28 to 2.27 Å. Its largest moments, in μB, are 0.68 on O and 0.28 on O.", "energy_eV": {"HSE06": 12519.928}, "of_which_Kumagai_Oba_correction_eV": 0, "nearest_atoms": ["O -0.66 0.82 0.29", "Y 0.46 0.90 -1.64", "Sr 0.46 -1.59 1.01", "O -0.83 2.20 -0.10", "Hf -2.42 0.69 1.39", "O 1.20 -0.96 -2.29", "O 1.99 1.98 -2.84", "O -0.81 2.34 -2.78", "O 1.75 2.01 -0.18", "O -1.48 -0.19 -2.28", "O -0.87 -2.90 2.41", "O 2.37 -0.58 0.07", "O -1.08 -2.92 -0.32", "O 1.41 -0.59 3.04", "O 1.79 -3.26 -0.28", "O 1.89 -3.17 2.40", "O -0.86 2.32 2.39", "O -1.25 -0.25 2.81", "O -2.84 -0.90 0.27", "Hf 0.68 3.28 1.11", "O 3.65 -0.15 2.82"], "next_state_found": {"method": "HSE06", "higher_by_eV": {"HSE06": 0.05}, "net_spin_μB": 1, "structure": "One Y lies on a 7-fold site of Zr, with 7 O at 2.12 to 2.35 Å. One Sr lies on a 7-fold site of Hf, with 8 O at 2.35 to 2.98 Å. Those two atoms are 3.68 Å apart. Of the host's other atoms, these have drawn together: O–O from 2.54 to 1.45 Å and Hf–O from 3.28 to 2.32 Å. Its largest moments, in μB, are 0.51 on O and 0.46 on O."}}, {"method": "HSE06", "charge": -1, "stable_for_fermi_levels_eV": [0.82, 1.36], "net_spin_μB": 0, "structure": "One Y lies on a 7-fold site of Zr, with 8 O at 2.11 to 3.05 Å. One Sr lies on a 7-fold site of Hf, with 8 O at 2.33 to 2.91 Å. Those two atoms are 3.67 Å apart. Of the host's other atoms, these have drawn together: O–O from 2.54 to 1.45 Å and Hf–O from 3.28 to 2.32 Å.", "energy_eV": {"HSE06": 12520.749}, "of_which_Kumagai_Oba_correction_eV": 0.168, "nearest_atoms": ["Y -0.01 1.24 -1.35", "Sr 0.01 -1.24 1.35", "O 0.74 -0.62 -1.98", "O 1.53 2.32 -2.54", "O -1.11 1.11 0.59", "O -1.28 2.69 -2.49", "O 1.30 2.32 0.12", "O -1.94 0.15 -2.00", "O -1.35 -2.56 2.70", "O 1.96 -0.27 0.42", "O -1.30 2.50 0.20", "O 0.78 -0.38 3.46", "O -1.53 -2.57 -0.02", "O 1.34 -2.92 0.02", "O 1.44 -2.85 2.69", "O -1.81 0.11 3.16"], "next_state_found": {"method": "HSE06", "higher_by_eV": {"HSE06": 0.06}, "net_spin_μB": 0, "structure": "One Y lies on a 7-fold site of Zr, with 7 O at 2.19 to 2.36 Å. One Sr lies 0.30 Å from a 7-fold site of Hf, with 8 O at 2.31 to 2.75 Å. Those two atoms are 3.78 Å apart. Of the host's other atoms, these have drawn together: O–O from 2.54 to 1.45 Å and Hf–O from 3.28 to 2.26 Å."}}, {"method": "HSE06", "charge": -2, "stable_for_fermi_levels_eV": null, "net_spin_μB": 1, "structure": "One Y lies on a 7-fold site of Zr, with 7 O at 2.13 to 2.41 Å. One Sr lies on a 7-fold site of Hf, with 7 O at 2.31 to 2.46 Å. Those two atoms are 3.71 Å apart. Its largest moments, in μB, are 0.64 on O and 0.31 on O.", "energy_eV": {"HSE06": 12522.347}, "of_which_Kumagai_Oba_correction_eV": 0.473}, {"method": "HSE06", "charge": -3, "stable_for_fermi_levels_eV": [1.36, 5.58], "net_spin_μB": 0, "structure": "One Y lies on a 7-fold site of Zr, with 7 O at 2.18 to 2.33 Å. One Sr lies on a 7-fold site of Hf, with 8 O at 2.26 to 3.01 Å. Those two atoms are 3.80 Å apart.", "energy_eV": {"HSE06": 12523.479}, "of_which_Kumagai_Oba_correction_eV": 0.903, "nearest_atoms": ["Y -1.42 -0.03 1.26", "Sr 1.42 0.03 -1.26", "O -0.48 1.71 0.36", "O -0.01 -1.09 2.61", "O 0.47 1.84 -2.23", "O 0.04 -1.26 0.05", "O -3.28 1.01 0.45", "O -2.07 1.00 3.20", "O -2.62 -1.49 -0.07", "O -2.74 -1.44 2.57", "O 3.38 1.07 -2.17", "O 2.10 0.99 0.86", "O 2.69 -1.56 -2.65", "O 2.84 -1.49 0.07", "O -0.22 -1.19 -2.65"], "next_state_found": {"method": "HSE06", "higher_by_eV": {"HSE06": 0.03}, "net_spin_μB": 0, "structure": "One Sr lies on a 7-fold site of Hf, with 8 O at 2.27 to 3.12 Å. One Y lies on a 7-fold site of Zr, with 7 O at 2.17 to 2.36 Å. Those two atoms are 3.51 Å apart."}}, {"method": "HSE06", "charge": -4, "stable_for_fermi_levels_eV": null, "net_spin_μB": 1, "structure": "One Sr lies on a 7-fold site of Hf, with 8 O at 2.30 to 3.07 Å. One Y lies on a 7-fold site of Zr, with 8 O at 2.16 to 2.52 Å. Those two atoms are 3.73 Å apart. Its largest moments, in μB, are 0.38 on Zr.", "energy_eV": {"HSE06": 12529.213}, "of_which_Kumagai_Oba_correction_eV": 1.396}, {"method": "HSE06", "charge": -5, "stable_for_fermi_levels_eV": null, "net_spin_μB": 0, "structure": "One Sr lies on a 7-fold site of Hf, with 8 O at 2.28 to 3.10 Å. One Y lies on a 7-fold site of Zr, with 7 O at 2.17 to 2.37 Å. Those two atoms are 3.90 Å apart. Of the host's other atoms, these have drawn together: O–Hf from 3.28 to 2.46 Å.", "energy_eV": {"HSE06": 12535.006}, "of_which_Kumagai_Oba_correction_eV": 1.929}, {"method": "HSE06", "charge": -6, "stable_for_fermi_levels_eV": null, "net_spin_μB": 1, "structure": "One Sr lies on a 7-fold site of Hf, with 8 O at 2.36 to 3.07 Å. One Y lies on a 7-fold site of Zr, with 8 O at 2.16 to 2.46 Å. Those two atoms are 3.64 Å apart. Of the host's other atoms, these have drawn together: O–Zr from 3.23 to 2.56 Å and Hf–O from 3.28 to 2.24 Å. Of the host's other atoms, these have drawn apart: Hf–O from 2.13 to 2.82 Å. Its largest moments, in μB, are 0.33 on Zr.", "energy_eV": {"HSE06": 12541.171}, "of_which_Kumagai_Oba_correction_eV": 2.756}, {"method": "HSE06", "charge": -7, "stable_for_fermi_levels_eV": null, "net_spin_μB": 0, "structure": "One Sr lies on a 7-fold site of Hf, with 9 O at 2.36 to 3.13 Å. One Y lies on a 7-fold site of Zr, with 8 O at 2.16 to 2.48 Å. Those two atoms are 3.63 Å apart. Of the host's other atoms, these have drawn together: O–Zr from 3.23 to 2.56 Å and Hf–O from 3.28 to 2.21 Å. Of the host's other atoms, these have drawn apart: Hf–O from 2.13 to 2.84 Å.", "energy_eV": {"HSE06": 12546.944}, "of_which_Kumagai_Oba_correction_eV": 3.553}], "search": {"charges_tried": [-7, -6, -5, -4, -3, -2, -1, 0, 1, 2], "r2SCAN_relaxations_in_the_small_cell": 533, "r2SCAN_relaxations_in_the_main_cell": 82, "HSE06_relaxations": 59}, "host_crystal": {"lattice": "relaxed in r²SCAN", "primitive_cell_Å": ["0.0000 5.0513 0.0000", "-0.0078 0.0000 5.0786", "5.2656 0.0000 -0.0080"], "atoms_Å": ["Hf 0.1747 1.1744 0.0010", "Zr 5.1052 3.8692 2.5347", "Zr 2.4724 1.1821 2.5387", "Hf 2.8075 3.8769 -0.0031", "O 0.6838 2.1651 1.8207", "O 4.5383 2.8609 4.3656", "O 1.9054 2.1904 4.3696", "O 3.3166 2.8862 1.8166", "O 1.2180 4.8622 3.8199", "O 4.0558 0.1906 1.2611", "O 1.4230 4.8608 1.2651", "O 3.8508 0.1891 3.8159"], "static_permittivity_in_r2SCAN_xx_yy_zz": [20.5, 25.8, 24.5], "supercells": {"small": {"atoms": 96, "nearest_image_Å": 10.5}, "main": {"atoms": 144, "nearest_image_Å": 12.5, "matrix": [[-2, 1, -1], [1, -2, -1], [-1, -2, 1]], "k_point": [0.188, 0.187, -0.25]}, "large": {"atoms": 312, "nearest_image_Å": 16}}}, "notes_on_the_results": {"notes_with_values_in_HSE06_unless_they_name_another_method": ["Sr_Hf–Y_Zr(+1) has more bonds between the host's anions than at -3, so its further holes may be held by the rearranged host as much as by the defect.", "Sr_Hf–Y_Zr(0) has more of the host's atoms off their sites than at -3, so its further carriers may be held by the rearranged host as much as by the defect.", "Sr_Hf(+2) has more bonds between the host's anions than at -2, so its further holes may be held by the rearranged host as much as by the defect.", "Sr_Hf(+1) has more bonds between the host's anions than at -2, so its further holes may be held by the rearranged host as much as by the defect.", "Sr_Hf(+2) has a state in which atoms of the host have joined or left their sites to take the further holes, which isn't counted. It would lie under the less positive charges for a Fermi level below 0.96 eV. The state that is given lies 0.63 eV above it.", "Y_Zr(+1) has a state in which atoms of the host have joined or left their sites to take the further holes, which isn't counted. It would lie under the less positive charges for a Fermi level below 0.84 eV. The state that is given lies 0.67 eV above it.", "Y_Zr(+2) has a state in which atoms of the host have joined or left their sites to take the further holes, which isn't counted. It would lie under the less positive charges for a Fermi level below 0.69 eV.", "In HSE06 the host traps a hole by itself, 0.34 eV from the band's edge, so a further one that a defect holds no more than 0.05 eV deeper isn't counted."]}, "run_times": ["search of many r²SCAN relaxations, four at a time, in the small cell, 13 runs (96 atoms): 1,152 to 4,242 s each on 16 vCPUs (AMD EPYC).", "r²SCAN relaxation, in the main cell, 83 runs: 62 to 714 s each on 8 vCPUs (AMD EPYC, Intel Xeon).", "HSE06 band edges, in the primitive cell (12 atoms): 27 s on 32 vCPUs (AMD EPYC).", "r²SCAN band edges, in the primitive cell, 2 runs (12 atoms): 9 to 48 s each on 32 vCPUs (AMD EPYC).", "HSE06 relaxation, in the main cell, 60 runs: 7 to 35 s each on one H100.", "r²SCAN relaxation, in the large cell: 78 s on 32 vCPUs (AMD EPYC).", "r²SCAN relaxation, in the large cell, 6 runs: 7 to 15 s each on one H100.", "PBE0 relaxation, in the main cell, 7 runs: 6 to 13 s each on one H100.", "PBE0 band edges, in the primitive cell (12 atoms): 24 s on 32 vCPUs (AMD EPYC)."]}